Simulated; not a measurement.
{"material": "amorphous Si₅₈Ba₂₁La₂₁ oxynitride with 38% N", "family": "silicate glasses and oxynitrides", "design": {"base": "Si", "second": "Ba", "second_percent": 21, "third": "La", "third_percent": 21, "fourth": null, "fourth_percent": 0, "nitrogen": 38}, "nominal_atomic_percent": {"Ba": 8.69, "La": 8.69, "N": 22.27, "O": 36.34, "Si": 24.01}, "method": "One cell of this glass, which learned potentials quenched from the melt and DFT then relaxed. One cell's values scatter about the glass's. Springs kept the hot anions from pairing. So fast a quench leaves more disorder than a real glass has, and the composition may really crystallise or unmix. VASP then calculated the cells in r²SCAN+rVV10 at one k-point, without spin. A cell counts as relaxed if no force is over 0.15 eV/Å. A learned potential proposes how the ions follow a strain or a field, and directions in which it slides are pinned. That can leave one cell's modulus a fifth too high. The moduli are Voigt's averages, an upper bound. Neighbours are counted within 1.32 times the cation's usual distance to its three nearest anions, and their means are over the cations. The mean bond length averages each kind of bond's median. The formation energy is from the elements' crystals and molecules, whose runs had their own cutoff and k-meshes, with no correction. The electrons' responses are plain r²SCAN's. The spectrum is of independent electrons on a finer mesh, with the empty bands raised by HSE06's shift. Tauc's line is fitted where α is 30,000 to 200,000 per cm, and no gap is given where it ends well below the cells' lowest transitions. The index is at 633 nm, from ε∞ in a finite field, with that spectrum's dispersion.", "check_against_measurements": {"summary": "Against measurements on dense films and bulk glasses of oxides and oxynitrides, this method's mean error, and its root-mean-square error in a change, were: density 1% low and 5% (45 cases); Young's modulus 18% low and 21% (29 cases); index 1% high and 3% (34 cases); dielectric constant κ 3% low and 37% (76 cases); Tauc gap 13% low and 23% (31 cases, and 1 with no value). Over amorphous materials of all sorts, they were 1% high and 2% for 50 bond lengths, and 1% high and 13% for 53 coordination numbers. No formation energy or thermal conductivity was compared.", "properties": {"density": {"bar": "met", "least_change_taken_as_resolved": "12%"}, "Young's modulus": {"bar": "missed, with an error in a change of 21% (23% among films), against a bar of 11% and 64% for predicting no change", "least_change_taken_as_resolved": "26%"}, "refractive index": {"bar": "missed, with an error in a change of 4.1% among films, against a bar of 3.5% and 19% for predicting no change", "least_change_taken_as_resolved": "7%"}, "dielectric constant κ": {"bar": "missed, with an error in a change of 37% (45% among films), against a bar of 15% and 90% for predicting no change", "least_change_taken_as_resolved": "57%"}, "Tauc gap": {"bar": "missed, with an error in a change of 23%, against a bar of 9% and 39% for predicting no change", "least_change_taken_as_resolved": "26%"}, "mean bond length": {"bar": "missed, with an error in a change of 2.7% among films, against a bar of 2% and 22% for predicting no change", "least_change_taken_as_resolved": "4%"}, "mean coordination number": {"bar": "missed, with an error in a change of 13% (15% among films), against a bar of 10% and 69% for predicting no change", "least_change_taken_as_resolved": "17%"}}}, "atoms_in_the_cell": {"Ba": 9, "La": 9, "N": 23, "O": 38, "Si": 25}, "density_g_per_cm3": 4.273, "youngs_modulus_gpa": 77.914, "mean_coordination": 5.256, "mean_bond_length_angstrom": 2.264, "formation_energy_ev_per_atom": -2.48, "static_dielectric_constant": 12.917, "refractive_index": 1.884, "tauc_gap_ev": 4.136, "bulk_modulus_gpa": 68.537, "shear_modulus_gpa": 29.726, "electronic_dielectric_constant": 3.445, "hse06_gap_between_levels_at_gamma_ev": 4.023, "failures": [], "structure_from_the_learned_potential": {"cubic_cell_side_angstrom": 11.736, "positions_angstrom": {"Ba": [[0.049, 0.157, 6.063], [3.336, 6.527, 9.778], [6.377, 2.24, 2.919], [5.855, 2.556, 6.903], [10.21, 0.049, 2.377], [3.664, 11.153, 8.371], [10.344, 7.181, 10.668], [1.474, 7.243, 1.945], [6.032, 8.25, 0.904]], "La": [[7.065, 6.204, 4.962], [1.718, 0.365, 0.78], [3.424, 5.308, 5.246], [3.446, 11.458, 4.113], [0.561, 2.327, 9.469], [3.307, 3.644, 0.874], [10.199, 3.78, 4.915], [7.148, 7.657, 8.661], [9.12, 2.888, 11.286]], "N": [[1.343, 9.948, 0.791], [6.267, 0.336, 5.088], [9.672, 6.897, 1.491], [5.186, 5.209, 1.08], [11.627, 2.789, 3.197], [3.787, 7.909, 5.682], [2.049, 3.835, 10.5], [2.74, 8.929, 3.693], [8.993, 5.841, 8.474], [10.581, 9.594, 5.889], [10.687, 5.844, 6.118], [8.022, 10.308, 5.261], [4.634, 1.561, 0.11], [8.551, 7.745, 6.552], [7.885, 4.754, 0.554], [8.537, 2.947, 8.783], [8.963, 5.43, 3.471], [5.804, 6.676, 6.988], [11.387, 1.856, 0.489], [1.014, 7.912, 6.074], [5.225, 7.167, 3.243], [5.522, 4.539, 4.0], [6.255, 10.923, 0.497]], "O": [[8.207, 0.872, 6.94], [3.963, 11.499, 1.924], [5.885, 3.703, 10.677], [10.036, 3.988, 1.507], [10.578, 2.115, 7.281], [7.139, 1.355, 10.756], [0.806, 4.371, 1.086], [5.742, 9.57, 6.631], [1.104, 0.404, 3.559], [5.106, 1.603, 9.09], [3.234, 5.33, 2.78], [8.137, 1.191, 1.34], [11.261, 7.179, 3.807], [3.748, 1.165, 6.029], [10.856, 7.766, 8.02], [0.99, 6.357, 11.098], [9.645, 0.397, 9.101], [1.142, 0.025, 9.949], [1.218, 5.482, 4.74], [2.362, 10.317, 5.988], [5.362, 9.661, 4.107], [8.954, 1.212, 4.45], [10.87, 10.006, 10.207], [8.423, 9.574, 9.37], [11.074, 4.314, 10.511], [8.895, 11.183, 11.425], [1.578, 2.444, 5.216], [3.652, 10.768, 11.216], [1.848, 9.218, 9.995], [3.342, 3.638, 6.834], [1.79, 1.563, 7.677], [4.376, 8.496, 8.443], [8.151, 4.2, 6.375], [3.494, 8.162, 0.087], [6.316, 6.361, 10.61], [8.897, 8.213, 3.948], [2.647, 2.239, 2.715], [0.497, 10.0, 7.989]], "Si": [[4.31, 8.326, 4.027], [7.98, 0.316, 5.382], [2.636, 2.235, 6.489], [4.885, 8.086, 6.962], [1.324, 2.051, 3.628], [0.787, 4.754, 11.15], [9.736, 7.004, 3.191], [4.731, 11.623, 0.5], [0.19, 6.594, 5.24], [2.575, 9.452, 11.526], [8.597, 4.348, 7.918], [11.467, 3.167, 1.56], [2.322, 8.81, 5.378], [5.615, 2.058, 10.532], [6.303, 10.351, 5.285], [9.084, 8.978, 5.483], [4.884, 5.526, 2.732], [9.014, 5.301, 1.701], [6.358, 5.043, 11.609], [0.64, 10.27, 9.617], [9.773, 6.755, 7.208], [9.226, 1.586, 7.998], [11.58, 8.836, 6.988], [7.507, 0.216, 0.185], [9.386, 10.7, 9.932]]}}, "structure_relaxed_by_dft": {"cubic_cell_side_angstrom": 11.697, "positions_angstrom": {"Ba": [[0.031, 0.146, 6.038], [3.386, 6.483, 9.762], [6.226, 2.211, 2.845], [5.825, 2.596, 6.822], [10.159, 0.064, 2.353], [3.651, 11.147, 8.317], [10.314, 7.155, 10.631], [1.418, 7.218, 1.932], [6.021, 8.232, 0.94]], "La": [[7.072, 6.148, 4.998], [1.708, 0.37, 0.745], [3.388, 5.302, 5.233], [3.436, 11.408, 4.095], [0.544, 2.326, 9.439], [3.295, 3.623, 0.867], [10.251, 3.733, 4.942], [7.081, 7.656, 8.672], [9.067, 2.897, 11.238]], "N": [[1.345, 9.92, 0.772], [6.227, 0.341, 5.036], [9.684, 6.896, 1.511], [5.201, 5.122, 1.115], [11.597, 2.773, 3.159], [3.758, 7.893, 5.677], [2.061, 3.827, 10.473], [2.721, 8.869, 3.667], [8.925, 5.842, 8.494], [10.545, 9.546, 5.881], [10.612, 5.818, 6.148], [7.999, 10.286, 5.209], [4.637, 1.562, 0.085], [8.485, 7.742, 6.574], [7.903, 4.794, 0.506], [8.529, 2.923, 8.77], [8.944, 5.391, 3.458], [5.736, 6.604, 6.982], [11.362, 1.866, 0.441], [1.006, 7.853, 6.064], [5.224, 7.117, 3.254], [5.479, 4.498, 4.044], [6.268, 10.884, 0.505]], "O": [[8.148, 0.868, 6.913], [3.986, 11.487, 1.923], [5.92, 3.703, 10.62], [10.011, 3.982, 1.476], [10.521, 2.138, 7.2], [7.113, 1.324, 10.652], [0.809, 4.384, 1.075], [5.744, 9.505, 6.574], [1.1, 0.389, 3.528], [5.067, 1.651, 9.009], [3.222, 5.313, 2.768], [8.087, 1.251, 1.311], [11.217, 7.156, 3.841], [3.717, 1.186, 5.985], [10.816, 7.74, 8.018], [1.019, 6.364, 11.054], [9.657, 0.373, 9.019], [1.162, 0.024, 9.905], [1.148, 5.379, 4.759], [2.315, 10.282, 5.949], [5.333, 9.625, 4.063], [8.948, 1.227, 4.441], [10.856, 9.961, 10.176], [8.39, 9.536, 9.399], [11.044, 4.341, 10.455], [8.915, 11.209, 11.384], [1.514, 2.434, 5.212], [3.668, 10.714, 11.181], [1.88, 9.168, 9.96], [3.287, 3.65, 6.827], [1.759, 1.542, 7.653], [4.415, 8.487, 8.44], [8.141, 4.186, 6.376], [3.507, 8.114, 0.119], [6.245, 6.373, 10.608], [8.833, 8.152, 3.976], [2.683, 2.236, 2.745], [0.518, 9.96, 7.965]], "Si": [[4.295, 8.278, 4.012], [7.941, 0.33, 5.343], [2.596, 2.24, 6.47], [4.864, 8.047, 6.942], [1.324, 2.036, 3.609], [0.801, 4.761, 11.1], [9.7, 6.971, 3.213], [4.741, 11.586, 0.489], [0.165, 6.537, 5.263], [2.594, 9.405, 11.492], [8.58, 4.338, 7.925], [11.438, 3.164, 1.531], [2.291, 8.768, 5.348], [5.602, 2.065, 10.459], [6.284, 10.321, 5.235], [9.037, 8.95, 5.49], [4.879, 5.487, 2.752], [9.009, 5.299, 1.691], [6.352, 5.034, 11.579], [0.668, 10.221, 9.591], [9.701, 6.744, 7.227], [9.187, 1.581, 7.952], [11.55, 8.796, 6.976], [7.494, 0.237, 0.163], [9.384, 10.671, 9.901]]}}, "run_times": ["melt and quench on the learned potential PET-MAD-S 1.6 (with VASP's single points, to correct its pressure), 6 runs (99 to 104 atoms): 7,691 to 8,423 s each on 4 vCPUs (AMD EPYC).", "r²SCAN+rVV10 relaxation in VASP, 6 runs (99 to 104 atoms): 470 to 3,999 s each on 16 vCPUs (AMD EPYC).", "r²SCAN response to a field in VASP, 4 runs (101 to 104 atoms): 1,379 to 2,507 s each on 16 vCPUs (AMD EPYC).", "r²SCAN+rVV10 force constants in VASP, 4 runs (101 to 104 atoms): 521 to 1,405 s each on 16 vCPUs (AMD EPYC).", "r²SCAN+rVV10 elastic constants in VASP, 5 runs (99 to 104 atoms): 786 to 1,937 s each on 16 vCPUs (AMD EPYC).", "HSE06 levels in VASP, 4 runs (101 to 104 atoms): 221 to 323 s each on 16 vCPUs (AMD EPYC).", "r²SCAN optical spectrum in VASP, 4 runs (101 to 104 atoms): 887 to 1,537 s each on 16 vCPUs (AMD EPYC, Intel Xeon).", "r²SCAN+rVV10 elastic constants in VASP, with no result: 818 s on 16 vCPUs (Intel Xeon)."]}